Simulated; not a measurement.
{"formula": "Ra2CuPoO6", "space_group": "I4/mmm", "property": "band gap", "method": {"name": "HSE06, without phonons or spin–orbit coupling, but for the values that name the coupling", "program": "dft", "known_error": "In our tests on nine magnetic oxides of copper, HSE06's gap was always wider than the measured one, by 1.4 eV on average."}, "notes": ["Whether the gap is direct is judged in the zone of the magnetic cell, which is twice as large as the crystal's primitive cell and folds its bands.", "That is with the moments along c, and is only an estimate, since a magnet's band edges may be other states in the two methods.", "The remaining notes are on the crystal's structure and ground state.", "Nearly all the compounds of Po and Ra from which the hull is built are copies of like elements' compounds, so a missing competing phase is likelier than usual.", "r²SCAN can choose the wrong magnetic order, or give one to a crystal that really has none."], "caution": "The crystal's structure or ground state is in some doubt; see the notes after the results.", "structure": {"cell": {"a": 5.773, "c": 9.005}, "sites": [["Ra", "4d", 0, 0.5, 0.25], ["Cu", "2a", 0, 0, 0], ["Po", "2b", 0, 0, 0.5], ["O", "4e", 0, 0, 0.2739], ["O", "8h", 0.2427, 0.2427, 0]], "relaxed_in": "r²SCAN", "starting_structure": "a guess, made by putting other elements into another crystal's structure, with its cell estimated from like compounds, by learned potentials and a fit to DFT's volumes"}, "values": {"band_gap_eV": 0.87, "gap_type": "direct", "least_direct_gap_eV": 0.87, "band_gap_with_spin_orbit_eV": 0.88, "sizes_of_the_largest_moments_within_atomic_spheres_μB": {"Cu": 0.72}}, "ground_state": {"method": "r²SCAN", "program": "dft", "energy_above_hull_meV_per_atom": 11, "band_gap_eV": 0.13, "band_gap_with_spin_orbit_eV": 0.15, "magnetic_order": "antiferromagnetic"}, "notes_on_the_results": {"notes": ["The gap with spin–orbit coupling is HSE06's, plus the 0.01 eV that the coupling adds to the gap in r²SCAN on this structure.", "The coupling changes the ground state's gap by at most a third, and on average narrows its direct gaps by under a third of the least one, so the bands are taken not to be inverted by it.", "The remaining notes are on the crystal's structure and ground state.", "The crystal's relaxation began in space group I4/m with 10 atoms in the primitive cell, and ended within 0.03 Å of the higher symmetry of space group I4/mmm.", "The crystal lies 11 meV per atom above another structure of this formula, one built by analogy with a form of Ba₂CuTeO₆, in space group C2/m.", "Against the structure on which the magnetic orders were first compared, the lowest one's relaxation strains the crystal by up to 2.1% and shifts atoms by up to 0.06 Å."]}, "run_times": {"this_property": ["HSE06 single point with band energies, 3 runs (20 atoms, 18 k-points, spin-polarised): from 80 s (bands at 5 k-points) to 1.8 min (bands at 9 k-points) on 32 vCPUs (Intel Xeon), summing to 4.5 min.", "PBEsol+U single point, 2 runs (20 atoms, 8 k-points, spin-polarised): 27 to 38 s each on 4 vCPUs (Intel Xeon).", "PBEsol+U search for the lowest filling of the orbitals (20 atoms, 8 k-points, spin-polarised, light settings): 75 s on 4 vCPUs (Intel Xeon).", "Together these used 2.6 vCPU-hours."]}}